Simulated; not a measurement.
{"fragment": "CH2CHCH2", "formula": "C3H5", "face": "Mo(110)", "about": "Part of a network of reactions for the thermal atomic layer deposition of Mo on itself. The slab was cut from the crystal at rev-vdW-DF2's lattice (a = 3.149 Å), and is 6.7 Å thick, with its lowest 50% of atoms held. In rev-vdW-DF2's tests of this slab with Cl, CO and an adatom, a finer k-mesh than the energies' moved an energy of adsorption by up to 0.03 eV (1.5%), a wider cell (where the site was the same) by 0.02 eV (0.8%), and more held layers by 0.02 eV (0.9%), where the percentages are of those energies' mean size. ", "method": "Plane-wave PAW DFT. rev-vdW-DF2 made the structures and vibrations, from starts that learned potentials proposed, and r²SCAN+rVV10, optB88-vdW and RPBE are single points on those structures. optB88-vdW is close kin to rev-vdW-DF2, so their agreement shows little, and RPBE has no dispersion, so it binds large fragments too weakly. A star marks what is adsorbed. Each fragment is alone in its cell on a clean face, where a film that grows is crowded and rough. Energies are electronic, with no zero-point energy unless they say so. The slab is Mo64, with its lowest 32 atoms held, in a cell of 1.12 nm² by 22.5 Å, with a dipole correction. Its k-mesh is 2×2 shifted for structures and 3×3 for energies, which are extrapolated from a Gaussian smearing of 0.2 eV. Each energy had a search for lower electronic states. rev-vdW-DF2's also tested for a magnet, and the other methods have spin only where it found one. Free molecules and solids were relaxed in rev-vdW-DF2 too, in cells and meshes of their own, and each method has one cutoff for them and the slab. Atoms count as bonded within 1.22 times the sum of their covalent radii plus 0.1 Å, and hollows of different stacking aren't told apart. Wavenumbers are with the slab held still, so by the reduced mass the stretch of a bond to one of its atoms is too low, by up to about half where that atom is much the lighter.", "search": "The learned potential PET-MAD relaxed 112 starts, which were made by docking it at random sites. It then tried 64 changes to the lowest. Another learned potential relaxed 144 more starts. DFT relaxed 4 of the proposed structures.", "known_errors": ["Against 9 binding energies of H, O and small molecules on Ru, Rh and Ir, derived from measurements, the mean absolute error was 0.33 eV (29% of the mean size) in rev-vdW-DF2, 0.49 (43%) in r²SCAN+rVV10, 0.33 (29%) in optB88-vdW and 0.29 (25%) in RPBE. In rev-vdW-DF2, all of them were too strong. RPBE's error is mostly that of NH₃ and two alkanes, which it binds too weakly or not at all. In rev-vdW-DF2, 7 differences between them of over 0.2 eV (0.61 on average) were 25% off, and 100% had the right sign. So rev-vdW-DF2 missed our pass mark (0.2 eV and 25%, with differences under 50% off and 85% right in sign). Trends between faces are barely tested. No measured case had a halogen, a precursor or a large ligand, or was on Mo or a compound.", "A random 75 early fragments were searched again, about three times as hard and from another seed. In rev-vdW-DF2 that found a state over 0.1 eV lower (3% of a mean formation energy) in 6 of them, by at most 0.8 eV. The larger ones among them had had about 50 to 65 starts on PET-MAD, where later ones have 112."], "formation_energy_eV": {"reaction": "3 CH4(g) → CH2CHCH2* + 3.5 H2(g)", "rev-vdW-DF2": 1.11, "r²SCAN+rVV10": 1.22, "optB88-vdW": 1.24, "RPBE": 2.42, "range": "1.31 eV, 87% of their mean size (0.13 eV without RPBE)", "signs": "agree"}, "in_rev-vdW-DF2": {"bonded": "C to 2 Mo; H to 1 Mo (×2); C to 1 Mo; C to 3 Mo", "bonds_to_the_slab_Å": {"C1–Mo(s)": [2.29, 2.46], "H2–Mo(s)": [2.11], "C4–Mo(s)": [2.17], "C6–Mo(s)": [2.37, 2.38, 2.42], "H7–Mo(s)": [2.08]}, "own_bonds_Å": {"C1–H2": 1.14, "C1–H3": 1.11, "C1–C4": 1.46, "C4–H5": 1.09, "C4–C6": 1.47, "C6–H7": 1.15, "C6–H8": 1.12}, "bader_charge_e": -0.91, "bader_charges_e": {"C1": -0.37, "H2": -0.02, "H3": 0.02, "C4": -0.16, "H5": 0.06, "C6": -0.42, "H7": -0.03, "H8": 0.02}, "work_function_eV": {"clean": 4.84, "with_it": 4.34}, "d_band_centre_of_the_bonded_atoms_when_clean_eV": -0.21, "largest_move_of_a_slab_atom_Å": 0.12, "wavenumbers_cm-1": "156 197 253 329 367 449 523 679 697 718 929 964 1035 1090 1109 1132 1266 1304 1333 2391 2513 2730 2894 3070", "poses_and_their_eV_above_it_on_the_structures_mesh": [["C to 2 Mo; H to 1 Mo (×2); C to 1 Mo; C to 3 Mo", 0.0], ["C to 2 Mo (×2); H to 1 Mo (×2); C to 1 Mo", 0.12], ["C to 2 Mo (×3); H to 1 Mo", 0.18], ["C to 2 Mo (×2); H to 1 Mo (×2); C to 3 Mo", 0.2]], "structure_Å": "C1 0.00 0.00 1.89; H2 -0.04 -1.12 2.09; H3 0.92 0.39 2.37; C4 -1.23 0.70 2.23; H5 -1.24 1.54 2.93; C6 -2.49 0.11 1.76; H7 -2.59 -1.01 2.03; H8 -3.38 0.64 2.19; Mo(s) 0.01 -1.62 0.03; Mo(s) -1.04 0.98 0.09; Mo(s) -2.80 -1.56 0.03; Mo(s) -3.81 1.03 0.01"}, "run_times": ["a search for a fragment's poses with the learned potential PET-MAD (72 atoms): 289 s on 16 vCPUs (AMD EPYC).", "relaxations with a learned potential, and not DFT (72 atoms): 13 s on one shared H100.", "rev-vdW-DF2 relaxation of a slab, 5 runs (64 to 72 atoms): 29 to 162 s each on 16 vCPUs (AMD EPYC).", "rev-vdW-DF2 single point on a slab, with a search for lower electronic states, 3 runs (64 to 72 atoms): 19 to 522 s each on 16 vCPUs (AMD EPYC).", "r²SCAN+rVV10 single point on a slab, with a search for lower electronic states, 2 runs (64 to 72 atoms): 123 to 192 s each on 16 vCPUs (AMD EPYC).", "optB88-vdW single point on a slab, with a search for lower electronic states, 2 runs (64 to 72 atoms): 37 to 65 s each on 16 vCPUs (AMD EPYC).", "RPBE single point on a slab, with a search for lower electronic states, 2 runs (64 to 72 atoms): 32 to 51 s each on 16 vCPUs (AMD EPYC).", "rev-vdW-DF2 force constants of an adsorbate by finite differences in the DFT code, 2 runs (72 atoms): 440 to 504 s each on 16 vCPUs (AMD EPYC)."]}